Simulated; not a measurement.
{"formula": "PtAu", "space_group": "R-3m", "property": "optical response and colour of a metal", "method": {"name": "r²SCAN", "program": "dft", "known_error": "In our tests on 21 metals, its reflectance near 633 nm missed the measured one by 4 percentage points in the median, but by 19 to 28 in copper, TiN and AuAl₂, and in an earlier test by 38 in VN."}, "notes": ["The spectrum is that of independent particles, without local fields or spin–orbit coupling. The free electrons' damping isn't calculated, but taken as 0.1 eV. The transitions between bands are smeared by 0.1 eV, and their lifetimes, which would smooth peaks and dips, are left out.", "A reflectance is a flat surface's at normal incidence, and the colour is that of its mirror reflection in daylight. They and ε are means over polarisations. The film is free-standing and has that mean ε, and the sunlight is AM1.5G. The sphere is far smaller than the wavelength, and a value for a range is a mean over photon energy.", "r²SCAN puts the filled d bands of Au too high, so any transitions from them begin too low, in a true metal by some tenths of an eV.", "The lowest plasmon is taken as the first energy at which ε₁ rises through zero with an ε₂ under 2, or under 5 if that zero is sharp."], "caution": "The crystal's structure or ground state is in some doubt; see the notes after the results.", "values": {"unscreened_plasma_energy_of_free_electrons_eV": 7.04, "least_unscreened_plasma_energy_over_polarisations_eV": 6.45, "polarisation_of_plasmon_and_onset": "across c", "lowest_plasmon_eV": null, "interband_onset_eV": null, "reflectance_percent": {"450 nm": 59, "550 nm": 65, "633 nm": 66, "650 nm": 66}, "permittivity_at_633_nm": {"ε1": -11, "ε2": 21}, "interband_ε2": {"0.5 eV": 54, "0.75 eV": 47, "1 eV": 33, "1.25 eV": 25, "1.5 eV": 21, "2 eV": 20, "3 eV": 9.8, "5 eV": 5.4}, "plasmonic_quality_−ε1/ε2_at_633_nm": 0.52, "colour_CIELAB": {"L*": 84, "a*": -1, "b*": 5, "C*": 5}, "sunlight_absorbed_by_an_opaque_piece_percent": 29, "daylight_through_a_10_nm_film_percent": 23, "width_of_hyperbolic_range_eV": 0.0, "absorption_of_a_small_sphere_in_water_um2_per_um3": {"400 to 700 nm": 18, "700 to 1350 nm": 4.0}, "mean_interband_ε2_from_800_to_2500_nm": 35}, "structure": {"cell": {"a": 2.823, "c": 14.176}, "sites": [["Pt", "3a", 0, 0, 0], ["Au", "3b", 0, 0, 0.5]], "relaxed_in": "r²SCAN", "starting_structure": "a calculated one from the Materials Project"}, "ground_state": {"method": "r²SCAN", "program": "dft", "energy_above_hull_meV_per_atom": 24, "magnetic_order": "none"}, "notes_on_the_results": {"notes": ["The free electrons' plasma energy is 7.04 eV (7.3 across c and 6.4 along c). The plasmon is given for light polarised across c, where the crystal conducts best. That polarisation's ε₁ first rises through zero at 5.46 eV, but with an ε₂ of 5.3 that is too damped to count as a plasmon. That polarisation has no plasmon up to 24 eV.", "For light polarised across c, the ε₂ of the transitions between bands is already over 1 at 0.3 eV, the lowest energy that is looked at, so no onset is given.", "The absorption of a small sphere of it in water has no strong, clear peak between 0.5 and 5 eV, but rises to 73 μm² per μm³ by 5 eV. The sphere's plasmon needs ε₁ near −3.5 and a small ε₂.", "From 5.05 eV to 5.45 eV, ε₁ is negative for one polarisation and positive for another. But to count as hyperbolic it has to be larger in size than ε₂ in both, and no such range is 0.05 eV wide. Within that stretch it comes nearest at 5.11 eV, where ε is −0.19 + 5.5i across c and 0.17 + 5.0i along c.", "The remaining notes are on the crystal's structure and ground state.", "Learned potentials relaxed some other structures of this formula and put them higher, and DFT didn't calculate them, so one may still be lower."]}, "run_times": {"this_property": ["r²SCAN single point with independent-particle optics (2 atoms, 2,048 k-points, 36 bands, k·p interpolation between the k-points): 31 s on 4 vCPUs (AMD EPYC)."]}}